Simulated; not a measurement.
{"formula": "FeNb3(PO4)6", "space_group": "R3", "property": "band gap", "method": {"name": "HSE06, without phonons or spin–orbit coupling", "program": "dft", "known_error": "In our tests on 44 magnetic insulators of 3d metals, HSE06 missed the measured gap, mostly an edge of absorption, by 0.7 eV on average, and was usually too wide."}, "notes": ["The least direct gap is taken within one spin.", "HSE06's band edges were sought on its k-mesh, at points where the ground state's bands lie at or near their edges, and where its own levels pointed to a narrower gap. So a place that symmetry doesn't fix is usually taken from those bands, and is only rough.", "Excitations within a partly filled d shell can absorb light far below this gap.", "Coordinates of k are in the reciprocal axes of the conventional cell.", "The remaining notes are on the crystal's structure and ground state.", "r²SCAN+U can choose the wrong magnetic order, or give one to a crystal that really has none."], "caution": "The crystal's structure or ground state is in some doubt; see the notes after the results.", "values": {"band_gap_eV": 4.43, "gap_type": "between opposite spins", "valence_top_at": "near k = (0.07, 0, 0.67)", "conduction_bottom_at": "near k = (0.2, 0.07, 0.33)", "least_direct_gap_eV": 4.45, "least_direct_gap_at": "near k = (0.13, 0.07, 0.27)", "sizes_of_the_largest_moments_within_atomic_spheres_μB": {"Fe": 4.14}}, "structure": {"cell": {"a": 8.647, "c": 22.244}, "sites": [["Fe", "3a", 0, 0, 0.0007], ["Nb", "3a", 0, 0, 0.2182], ["Nb", "3a", 0, 0, 0.5], ["Nb", "3a", 0, 0, 0.7164], ["P", "9b", 0.003, 0.2796, 0.1066], ["P", "9b", 0.0045, 0.7178, 0.6092], ["O", "9b", 0.0122, 0.8233, 0.5524], ["O", "9b", 0.0465, 0.2087, 0.7639], ["O", "9b", 0.0523, 0.2092, 0.0532], ["O", "9b", 0.0179, 0.824, 0.2671], ["O", "9b", 0.1519, 0.474, 0.1183], ["O", "9b", 0.1615, 0.4722, 0.8311], ["O", "9b", 0.1743, 0.7093, 0.3298], ["O", "9b", 0.1753, 0.7171, 0.6167]], "relaxed_in": "r²SCAN+U (U = 2.5 eV on Fe)", "starting_structure": "a calculated one from the Materials Project"}, "ground_state": {"method": "r²SCAN+U", "program": "dft", "energy_above_hull_meV_per_atom": 0, "band_gap_eV": 3.28, "magnetic_order": "ferromagnetic", "kind_of_order_is_decided_in_this_method": false}, "notes_on_the_results": {"notes": ["The valence top is in the majority spin, and the conduction bottom in the other.", "At their nearest, the two edges' k-points lie 0.18 Å⁻¹ apart.", "The remaining notes are on the crystal's structure and ground state.", "The magnetic order is undecided, since the lowest states are too close to rank with confidence. The spins lie 8.6 Å or more apart and hardly couple, so they would be paramagnetic at all but the lowest temperatures."]}, "run_times": {"this_property": ["HSE06 single point with band energies (34 atoms, 16 k-points, bands at 6 k-points, spin-polarised): 3.0 min on 16 vCPUs (AMD EPYC)."]}}